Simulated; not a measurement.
{"material": "GaSe on BiOI", "family": "stacked monolayers of unlike semiconductors", "design": {"first": "BiOI", "second": "GaSe"}, "what": "The band offsets of one monolayer on another. The barrier for an electron is the second sheet's conduction edge less the first's, and for a hole the first's valence edge less the second's. Where a sheet's two faces are of different elements, the one named last faces the other sheet. A polar sheet's free structure may be given either way up. No sheet's stability was tested. Structures are Cartesian, in Å.", "method": "Each free sheet is relaxed in r²SCAN+rVV10 within its structure type, after a rough relaxation in PBEsol. Its band edges against the vacuum are HSE06's, with r²SCAN's shift by spin–orbit coupling. A slightly strained common cell, relaxed in r²SCAN+rVV10, adds the dipole that joining makes. It stands for a twisted or incommensurate stack, on which the spacing and binding depend. The sheets' mixing of states and screening of each other are left out, as are excitons, and an alloy is one ordered cell. All is in VASP, without spin polarisation.", "check_against_measurements": {"summary": "No barrier for electrons was scored against a measurement in this family. Five between dichalcogenides of Mo, W or Pt were missed by 0.07 eV on average (Baranowski 2017, Li 2021, Catanzaro 2023, Zhao 2024, Zhang 2025). The one that was found for another sheet, from MoS₂ into BN, is converted from two measurements for holes that disagree (Xing 2020, Huberich 2026), and the calculation is 1.3 eV under their mean. The barrier for holes failed its check, mostly through doubtful measurements that it missed by up to 2.8 eV, as from WSe₂ into SnS₂ (Zribi 2019). It was 0.4 to 0.5 eV too small into BN from three dichalcogenides (Ulstrup 2019, Sushko 2020, Magorrian 2022), and 0.4 too large from MoSe₂ into PbI₂ (Xiao 2020). From WS₂ into GaS it is 0.97 eV, against 0.58 for stoichiometric GaS and 0.92 for a sulphur-poor film (Lu 2021). The least change below is a guess from those misses. No binding energy was checked.", "properties": {"barrier for electrons": {"bar": "unchecked", "least_change_taken_as_resolved": "0.6 eV"}}, "failed": {"barrier for holes": "an error in a change of 1.12 eV, against a bar of 0.35 and 1.07 for predicting no change, mostly through three doubtful measurements among nine"}}, "caution": "Some of these results are doubtful; see the notes after them.", "first": {"name": "BiOI", "formula": "BiOI", "structure_type": "square, like PbFCl", "edges_against_the_facing_vacuum_eV": {"r2SCAN": {"valence": -6.579, "conduction": -4.633}, "HSE06": {"valence": -6.897, "conduction": -4.55}, "HSE06_with_spin_orbit_shift": {"valence": -6.764, "conduction": -4.75}}, "edges_in_this_cell's_zone": ["0.72 Å⁻¹ from Γ", "Γ"], "gap_eV": 2.015, "least_direct_gap_eV": 2.223, "vacuum_rise_from_far_to_facing_side_eV": 0.0, "before_relaxing": {"symbols": ["I", "Bi", "O", "O", "Bi", "I"], "cell": [[3.876, 0.0, 0.0], [0.0, 3.876, 0.0], [0.0, 0.0, 19.9368]], "positions": [[0.0, 1.938, 7.0], [1.938, 0.0, 8.76], [0.0, 0.0, 9.9684], [1.938, 1.938, 9.9684], [0.0, 1.938, 11.1768], [1.938, 0.0, 12.9368]]}, "relaxed": {"symbols": ["I", "Bi", "O", "O", "Bi", "I"], "cell": [[3.985618, 0.0, 0.0], [0.0, 3.985618, 0.0], [0.0, 0.0, 20.15676]], "positions": [[0.0, 1.992809, 7.0], [1.992809, 0.0, 8.855105], [0.0, 0.0, 10.07838], [1.992809, 1.992809, 10.07838], [0.0, 1.992809, 11.301655], [1.992809, 0.0, 13.15676]]}}, "second": {"name": "GaSe", "formula": "GaSe", "structure_type": "like GaSe, with pairs of bonded cations", "edges_against_the_facing_vacuum_eV": {"r2SCAN": {"valence": -6.069, "conduction": -3.491}, "HSE06": {"valence": -6.356, "conduction": -3.353}, "HSE06_with_spin_orbit_shift": {"valence": -6.333, "conduction": -3.35}}, "edges_in_this_cell's_zone": ["0.28 Å⁻¹ from Γ", "Γ"], "gap_eV": 2.983, "least_direct_gap_eV": 3.05, "vacuum_rise_from_far_to_facing_side_eV": 0.0, "before_relaxing": {"symbols": ["Se", "Ga", "Ga", "Se"], "cell": [[3.7268, 0.0, 0.0], [-1.8634, 3.227503, 0.0], [0.0, 0.0, 18.655148]], "positions": [[0.0, 2.151669, 7.0], [0.0, 0.0, 8.107574], [0.0, 0.0, 10.547574], [0.0, 2.151669, 11.655148]]}, "relaxed": {"symbols": ["Se", "Ga", "Ga", "Se"], "cell": [[3.751026, 0.0, 0.0], [-1.875513, 3.248484, 0.0], [0.0, 0.0, 18.760122]], "positions": [[-0.0, 2.165656, 7.0], [-0.0, 0.0, 8.164081], [-0.0, 0.0, 10.596041], [-0.0, 2.165656, 11.760122]]}}, "alignment": "type II, with electrons in BiOI and holes in GaSe, 1.54 eV apart", "barriers_from_first_into_second_eV": {"electron": 1.441, "hole": -0.472}, "stack": {"principal_strains": [[-0.0009, -0.0195], [0.0207, 0.0009]], "spacing_A": 3.627, "rigid_binding_meV_per_A2": 11.54, "rise_of_second_sheet_by_the_dipole_eV": 0.041, "before_relaxing": {"symbols": ["I", "Bi", "O", "O", "Bi", "I", "I", "Bi", "O", "O", "Bi", "I", "I", "Bi", "O", "O", "Bi", "I", "I", "Bi", "O", "O", "Bi", "I", "I", "Bi", "O", "O", "Bi", "I", "I", "Bi", "O", "O", "Bi", "I", "I", "Bi", "O", "O", "Bi", "I", "I", "Bi", "O", "O", "Bi", "I", "I", "Bi", "O", "O", "Bi", "I", "I", "Bi", "O", "O", "Bi", "I", "I", "Bi", "O", "O", "Bi", "I", "I", "Bi", "O", "O", "Bi", "I", "Se", "Ga", "Ga", "Se", "Se", "Ga", "Ga", "Se", "Se", "Ga", "Ga", "Se", "Se", "Ga", "Ga", "Se", "Se", "Ga", "Ga", "Se", "Se", "Ga", "Ga", "Se", "Se", "Ga", "Ga", "Se", "Se", "Ga", "Ga", "Se", "Se", "Ga", "Ga", "Se", "Se", "Ga", "Ga", "Se", "Se", "Ga", "Ga", "Se", "Se", "Ga", "Ga", "Se", "Se", "Ga", "Ga", "Se", "Se", "Ga", "Ga", "Se", "Se", "Ga", "Ga", "Se"], "cell": [[11.263058, 0.0, 0.0], [-5.631529, 16.579338, 0.0], [0.0, 0.0, 28.390882]], "positions": [[4.223647, 12.434504, 7.0], [1.407882, 12.434504, 8.855105], [2.815765, 13.816115, 10.07838], [2.815765, 11.052892, 10.07838], [4.223647, 12.434504, 11.301655], [1.407882, 12.434504, 13.15676], [7.039412, 9.671281, 7.0], [4.223647, 9.671281, 8.855105], [5.631529, 11.052892, 10.07838], [5.631529, 8.289669, 10.07838], [7.039412, 9.671281, 11.301655], [4.223647, 9.671281, 13.15676], [-1.407882, 12.434504, 7.0], [-4.223647, 12.434504, 8.855105], [-2.815765, 13.816115, 10.07838], [-2.815765, 11.052892, 10.07838], [-1.407882, 12.434504, 11.301655], [-4.223647, 12.434504, 13.15676], [1.407882, 9.671281, 7.0], [-1.407882, 9.671281, 8.855105], [0.0, 11.052892, 10.07838], [0.0, 8.289669, 10.07838], [1.407882, 9.671281, 11.301655], [-1.407882, 9.671281, 13.15676], [4.223647, 6.908058, 7.0], [1.407882, 6.908058, 8.855105], [2.815765, 8.289669, 10.07838], [2.815765, 5.526446, 10.07838], [4.223647, 6.908058, 11.301655], [1.407882, 6.908058, 13.15676], [7.039412, 4.144835, 7.0], [4.223647, 4.144835, 8.855105], [5.631529, 5.526446, 10.07838], [5.631529, 2.763223, 10.07838], [7.039412, 4.144835, 11.301655], [4.223647, 4.144835, 13.15676], [9.855176, 1.381612, 7.0], [7.039412, 1.381612, 8.855105], [8.447294, 2.763223, 10.07838], [8.447294, 0.0, 10.07838], [9.855176, 1.381612, 11.301655], [7.039412, 1.381612, 13.15676], [-1.407882, 6.908058, 7.0], [7.039412, 6.908058, 8.855105], [-2.815765, 8.289669, 10.07838], [8.447294, 5.526446, 10.07838], [-1.407882, 6.908058, 11.301655], [7.039412, 6.908058, 13.15676], [1.407882, 4.144835, 7.0], [-1.407882, 4.144835, 8.855105], [0.0, 5.526446, 10.07838], [0.0, 2.763223, 10.07838], [1.407882, 4.144835, 11.301655], [-1.407882, 4.144835, 13.15676], [4.223647, 1.381612, 7.0], [1.407882, 1.381612, 8.855105], [2.815765, 2.763223, 10.07838], [2.815765, 0.0, 10.07838], [4.223647, 1.381612, 11.301655], [1.407882, 1.381612, 13.15676], [1.407882, 15.197727, 7.0], [-1.407882, 15.197727, 8.855105], [5.631529, -0.0, 10.07838], [0.0, 13.816115, 10.07838], [1.407882, 15.197727, 11.301655], [-1.407882, 15.197727, 13.15676], [-4.223647, 15.197727, 7.0], [4.223647, 15.197727, 8.855105], [0.0, 0.0, 10.07838], [5.631529, 13.816115, 10.07838], [-4.223647, 15.197727, 11.301655], [4.223647, 15.197727, 13.15676], [4.064353, 11.222892, 21.390882], [4.064353, 13.433471, 20.226801], [4.064353, 13.433471, 17.794841], [4.064353, 11.222892, 16.63076], [5.941529, 7.907025, 21.390882], [5.941529, 10.117603, 20.226801], [5.941529, 10.117603, 17.794841], [5.941529, 7.907025, 16.63076], [7.818706, 4.591157, 21.390882], [7.818706, 6.801735, 20.226801], [7.818706, 6.801735, 17.794841], [7.818706, 4.591157, 16.63076], [9.695882, 1.275289, 21.390882], [9.695882, 3.485868, 20.226801], [9.695882, 3.485868, 17.794841], [9.695882, 1.275289, 16.63076], [0.31, 11.222892, 21.390882], [0.31, 13.433471, 20.226801], [0.31, 13.433471, 17.794841], [0.31, 11.222892, 16.63076], [2.187176, 7.907025, 21.390882], [2.187176, 10.117603, 20.226801], [2.187176, 10.117603, 17.794841], [2.187176, 7.907025, 16.63076], [4.064353, 4.591157, 21.390882], [4.064353, 6.801735, 20.226801], [4.064353, 6.801735, 17.794841], [4.064353, 4.591157, 16.63076], [5.941529, 1.275289, 21.390882], [5.941529, 3.485868, 20.226801], [5.941529, 3.485868, 17.794841], [5.941529, 1.275289, 16.63076], [2.187176, 14.53876, 21.390882], [7.818706, 0.17, 20.226801], [7.818706, 0.17, 17.794841], [2.187176, 14.53876, 16.63076], [-3.444353, 11.222892, 21.390882], [-3.444353, 13.433471, 20.226801], [-3.444353, 13.433471, 17.794841], [-3.444353, 11.222892, 16.63076], [-1.567176, 7.907025, 21.390882], [-1.567176, 10.117603, 20.226801], [-1.567176, 10.117603, 17.794841], [-1.567176, 7.907025, 16.63076], [0.31, 4.591157, 21.390882], [0.31, 6.801735, 20.226801], [0.31, 6.801735, 17.794841], [0.31, 4.591157, 16.63076], [2.187176, 1.275289, 21.390882], [2.187176, 3.485868, 20.226801], [2.187176, 3.485868, 17.794841], [2.187176, 1.275289, 16.63076], [-1.567176, 14.53876, 21.390882], [4.064353, 0.17, 20.226801], [4.064353, 0.17, 17.794841], [-1.567176, 14.53876, 16.63076], [5.941529, 14.53876, 21.390882], [0.31, 0.17, 20.226801], [0.31, 0.17, 17.794841], [5.941529, 14.53876, 16.63076]]}, "relaxed": {"symbols": ["I", "Bi", "O", "O", "Bi", "I", "I", "Bi", "O", "O", "Bi", "I", "I", "Bi", "O", "O", "Bi", "I", "I", "Bi", "O", "O", "Bi", "I", "I", "Bi", "O", "O", "Bi", "I", "I", "Bi", "O", "O", "Bi", "I", "I", "Bi", "O", "O", "Bi", "I", "I", "Bi", "O", "O", "Bi", "I", "I", "Bi", "O", "O", "Bi", "I", "I", "Bi", "O", "O", "Bi", "I", "I", "Bi", "O", "O", "Bi", "I", "I", "Bi", "O", "O", "Bi", "I", "Se", "Ga", "Ga", "Se", "Se", "Ga", "Ga", "Se", "Se", "Ga", "Ga", "Se", "Se", "Ga", "Ga", "Se", "Se", "Ga", "Ga", "Se", "Se", "Ga", "Ga", "Se", "Se", "Ga", "Ga", "Se", "Se", "Ga", "Ga", "Se", "Se", "Ga", "Ga", "Se", "Se", "Ga", "Ga", "Se", "Se", "Ga", "Ga", "Se", "Se", "Ga", "Ga", "Se", "Se", "Ga", "Ga", "Se", "Se", "Ga", "Ga", "Se", "Se", "Ga", "Ga", "Se"], "cell": [[11.263058, 0.0, 0.0], [-5.631529, 16.579338, 0.0], [0.0, 0.0, 28.566239]], "positions": [[4.222649, 12.432972, 7.001347], [1.406795, 12.436149, 8.870245], [2.815887, 13.814807, 10.108801], [2.814249, 11.051545, 10.110166], [4.222314, 12.436415, 11.346059], [1.412232, 12.438442, 13.218885], [7.038452, 9.671224, 7.001705], [4.22252, 9.672284, 8.870214], [5.630685, 11.051761, 10.109905], [5.631068, 8.28927, 10.109674], [7.038943, 9.670276, 11.344989], [4.22327, 9.658534, 13.218944], [-1.408917, 12.433553, 7.001572], [7.038203, 12.435199, 8.870407], [-2.817804, 13.81485, 10.107639], [-2.816439, 11.052991, 10.110116], [-1.408589, 12.431554, 11.343578], [7.032946, 12.443887, 13.214737], [1.406897, 9.671076, 7.001718], [-1.408904, 9.668851, 8.870262], [-0.000904, 11.052777, 10.110406], [-0.000878, 8.290492, 10.109503], [1.406309, 9.671578, 11.344825], [-1.409238, 9.679663, 13.221366], [4.222659, 6.908546, 7.001439], [1.406897, 6.905971, 8.870336], [2.814936, 8.289177, 10.109572], [2.813967, 5.526949, 10.106578], [4.222883, 6.90962, 11.342926], [1.399033, 6.896566, 13.210068], [7.038221, 4.145377, 7.000428], [4.222579, 4.143517, 8.871132], [5.631726, 5.527423, 10.10689], [5.632377, 2.762182, 10.104959], [7.040738, 4.144229, 11.344864], [4.226227, 4.132569, 13.185215], [9.854259, 1.380965, 7.0], [7.038452, 1.381651, 8.869941], [8.447113, 2.763789, 10.106027], [2.814936, 16.577606, 10.106399], [9.85343, 1.381234, 11.347156], [7.052707, 1.382632, 13.202476], [-1.408805, 6.909042, 7.001054], [7.038591, 6.905292, 8.870013], [8.446001, 8.290575, 10.109732], [8.447557, 5.526838, 10.107796], [-1.409286, 6.905763, 11.346442], [7.046343, 6.901328, 13.215295], [1.407137, 4.145298, 7.000575], [9.854227, 4.142166, 8.869322], [-0.002796, 5.52612, 10.10755], [-0.002563, 2.764139, 10.1057], [1.404482, 4.144927, 11.343202], [9.850833, 4.142133, 13.217117], [4.222592, 1.381068, 7.000582], [1.406636, 1.381529, 8.87044], [2.813578, 2.762374, 10.104739], [2.813749, -0.000252, 10.10525], [4.223326, 1.38092, 11.340824], [1.392327, 1.383397, 13.192725], [1.406622, 15.196206, 7.00069], [-1.408976, 15.198154, 8.870836], [5.63245, 0.000264, 10.10554], [-9.4e-05, 13.814739, 10.107862], [1.409072, 15.197483, 11.345003], [-1.40563, 15.213155, 13.190857], [-4.224393, 15.196319, 7.000808], [4.222511, 15.200237, 8.869752], [5.628992, 16.577132, 10.106175], [5.628845, 13.815042, 10.108544], [-4.227035, 15.196757, 11.343568], [4.219664, 15.199411, 13.219943], [4.065189, 11.23116, 21.564612], [4.06791, 13.426159, 20.415038], [4.065398, 13.426975, 17.977837], [4.065116, 11.23834, 16.827695], [5.944753, 7.91472, 21.558593], [5.943166, 10.118237, 20.417131], [5.941494, 10.117996, 17.979863], [5.935346, 7.917736, 16.838752], [7.820578, 4.596526, 21.562926], [7.821287, 6.791529, 20.41434], [7.816099, 6.790253, 17.976553], [7.813714, 4.593469, 16.821732], [9.697337, 1.284118, 21.561848], [9.698337, 3.481271, 20.414314], [9.697782, 3.478561, 17.972429], [9.696849, 1.283089, 16.814624], [0.309933, 11.228392, 21.566239], [0.314757, 13.422952, 20.417168], [0.316499, 13.419763, 17.983758], [0.307198, 11.224125, 16.830407], [2.187433, 7.915024, 21.557966], [2.189017, 10.118939, 20.417396], [2.189853, 10.120039, 17.980751], [2.191216, 7.920852, 16.843779], [4.065328, 4.596331, 21.563646], [4.06748, 6.793797, 20.418898], [4.064934, 6.800715, 17.98999], [4.062097, 4.603859, 16.862308], [5.944892, 1.282464, 21.564088], [5.944714, 3.480447, 20.418699], [5.946638, 3.480456, 17.985161], [5.930215, 1.281858, 16.842262], [2.189358, 14.546713, 21.557875], [7.821711, 0.170348, 20.414897], [7.820068, 0.16923, 17.974744], [2.183206, 14.547745, 16.827666], [-3.443342, 11.227588, 21.566002], [-3.442281, 13.422235, 20.417855], [-3.447186, 13.418856, 17.985654], [-3.440609, 11.221515, 16.832999], [-1.565851, 7.912634, 21.556908], [-1.565111, 10.116117, 20.416942], [-1.564978, 10.111781, 17.979727], [-1.568336, 7.905426, 16.829296], [0.309067, 4.596608, 21.563429], [0.313345, 6.791708, 20.414851], [0.30966, 6.791404, 17.978352], [0.3175, 4.594867, 16.827163], [2.188025, 1.281749, 21.563939], [2.188569, 3.48037, 20.420022], [2.186051, 3.481364, 17.988989], [2.197795, 1.281303, 16.852456], [-1.565563, 14.54225, 21.558916], [4.067368, 0.166986, 20.421003], [4.066937, 0.166105, 17.992637], [-1.568823, 14.537211, 16.861513], [5.942536, 14.545981, 21.558628], [0.312178, 0.169614, 20.415666], [0.307157, 0.167893, 17.976948], [5.948243, 14.545533, 16.831455]]}}, "notes_on_the_results": {"warnings": ["One barrier is too near zero for this method to settle the type of alignment."]}, "run_times": ["r²SCAN+rVV10 relaxation of a free sheet in VASP, on 8×8 k-points (6 atoms): 801 s on 16 vCPUs (AMD EPYC).", "r²SCAN and HSE06 bands of a free sheet in VASP, on 12×12 k-points, 2 runs (4 to 6 atoms): 232 to 904 s each on 16 vCPUs (AMD EPYC).", "r²SCAN bands of a free sheet with spin–orbit coupling in VASP, on 24×24 k-points, 2 runs (4 to 6 atoms): 278 to 662 s each on 16 vCPUs (AMD EPYC).", "r²SCAN+rVV10 relaxation of a free sheet in VASP, on 9×9 k-points (4 atoms): 320 s on 16 vCPUs (AMD EPYC).", "r²SCAN+rVV10 search for the stack's spacing in VASP, on 2×2 k-points (132 atoms): 15,724 s on 60 vCPUs (Intel Xeon).", "r²SCAN+rVV10 relaxation of the stack in VASP, on 2×2 k-points, 2 runs (132 atoms): 5,900 to 9,648 s each on 60 vCPUs (Intel Xeon).", "r²SCAN+rVV10 energy and dipole of the stack in VASP, on 2×2 k-points (132 atoms): 4,073 s on 60 vCPUs (AMD EPYC).", "r²SCAN+rVV10 energy and dipole of the stack's lower sheet in VASP, on 2×2 k-points (72 atoms): 1,891 s on 60 vCPUs (Intel Xeon).", "r²SCAN+rVV10 energy and dipole of the stack's upper sheet in VASP, on 2×2 k-points (60 atoms): 1,020 s on 60 vCPUs (Intel Xeon)."]}